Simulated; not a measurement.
{"formula": "BaNi4Bi12", "space_group": "Im-3", "property": "orbital make-up of the electronic states", "method": {"name": "r²SCAN+rVV10, with Löwdin's projections of the states", "program": "our DFT code", "known_error": "In our tests on 61 crystals, our DFT code and VASP agreed within 0.05 eV on a centre and 1 point on a share nine times in ten, but another choice of orbitals often changes a share by 10 to 60% of itself, and typically moves a centre by 0.1 eV, or by 0.3 for an early metal's d and 0.7 for a metal's p."}, "notes": ["Our DFT code projects the states on free atoms' orbitals, made orthogonal by Löwdin's method, and our own script averages over energy, so counts and shares are approximate.", "A shell's centre is the mean energy of the middle 80% of its filled states, over all its element's atoms, and its marks are the means around their 10% and 90% points. Its count includes its share of the bonds, so a formally empty shell has one too.", "Energies are from the Fermi level, and states are counted down to −12 eV, or −17 for Ba 5p, Bi 6s and Bi 6p. A shell may have gaps between its marks, so its centre is a mean and needn't be a level. Weight in a distant band can pull a mark far out, and the centre too.", "Densities of states are of both spins, and are converged to about 5%, except beside narrow peaks and in dips. Those at the Fermi level are averaged over about 0.1 eV, so beside a steep edge they take in its tail.", "The rest of the states lies in shells that aren't named, such as most elements' outer s, or in no orbital, as between the atoms. Most metals' empty p shells aren't projected on, so their neighbours' counts and shares take in part of that weight.", "The empty d shell of Ba is projected on for the shares, and not for the counts.", "The d shell of Ba is wide enough to take in part of the neighbours' states, so its weight at the Fermi level can be too high.", "These states are calculated without spin–orbit coupling, which would split Ba 5p and Bi 6p."], "structure": {"cell": {"a": 9.655}, "sites": [["Ba", "2a", 0, 0, 0], ["Ni", "8c", 0.25, 0.25, 0.25], ["Bi", "24g", 0, 0.1652, 0.3359]], "relaxed_in": "r²SCAN+rVV10", "starting_structure": "a calculated one from the Alexandria database"}, "values": {"filled_shells": {"Ba 5p": {"electrons_per_atom": 6.0, "centre_eV": -14.3, "lower_mark_eV": -14.4, "upper_mark_eV": -13.2}, "Ni 3d": {"electrons_per_atom": 8.9, "centre_eV": -1.99, "lower_mark_eV": -3.1, "upper_mark_eV": -1.0}, "Bi 6s": {"electrons_per_atom": 1.9, "centre_eV": -11.07, "lower_mark_eV": -12.7, "upper_mark_eV": -6.7}, "Bi 6p": {"electrons_per_atom": 3.3, "centre_eV": -3.0, "lower_mark_eV": -6.5, "upper_mark_eV": -0.9}}, "states_at_the_fermi_level_per_eV_per_atom": 0.62, "mean_states_per_eV_per_atom_in_ranges_from_the_fermi_level": {"−1.5 to 0 eV": 0.62, "−0.3 to 0 eV": 0.63, "0 to 0.3 eV": 0.52, "0 to 1.5 eV": 0.51}, "shares_at_the_fermi_level_percent": {"Bi 6p": 54, "Ni 3d": 29, "Bi 6s": 9, "Ba 5d": 3, "the rest": 5}, "states_at_the_fermi_level_per_eV_per_atom_of_its_element": {"Ba 5d": 0.36, "Ni 3d": 0.76, "Bi 6s": 0.076, "Bi 6p": 0.48}}, "ground_state": {"method": "r²SCAN+rVV10", "program": "our DFT code", "energy_above_hull_meV_per_atom": 9, "magnetic_order": "none"}, "notes_on_the_results": {"notes": ["Within 1.5 eV of the Fermi level the density of states, per eV and atom and averaged over about 0.1 eV, is highest (1.59) at the lower end of that range. Within 1.5 eV of the Fermi level it is lowest (0.24) at −0.75 eV."]}, "run_times": {"this_property": ["Our DFT code, r²SCAN+rVV10 single point with density of states, 2 runs (17 atoms, 5×5×5 k-mesh, 10×10×10 k-mesh for the density of states): 32 to 39 s each on 16 vCPUs (AMD EPYC).", "Of these, the runs added for the analysis of the shells (methods run: r²SCAN+rVV10) used 8.5 vCPU-minutes.", "Of these, the runs added for the analysis of the Fermi level (methods run: r²SCAN+rVV10) used 10 vCPU-minutes.", "A calculation may also rest on runs that weren't added for it."]}}